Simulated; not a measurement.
{"formula": "NdCu3Ru4O12", "space_group": "Im-3", "property": "magnetic ground state among collinear orders", "method": {"name": "r²SCAN", "program": "our DFT code", "known_error": "On oxides and halides that come out as metals without a U in our tests, it told rightly whether a magnet has a net moment or is an antiferromagnet in 25 of 44, and gave moments to 32 of 38 that have no magnetic order. Its competing phases and elements may have used one too. Put on one zero, their energies agreed within 0.13 meV per atom in nine of ten, but about one magnetic run in fifty ended in another state."}, "notes": ["The moments are spins alone, and a site's is that within a sphere whose radius is about 0.4 of its atom's shortest bond. That holds only a third to three quarters of a 4d or 5d ion's spin.", "Nd is calculated as trivalent, with its 4f electrons held in the core, so their moment and levels are left out. Its PAW file is pslibrary's, regenerated with an added f projector that was set by agreement with VASP.", "r²SCAN binds monovalent Cu in oxides too weakly against divalent Cu and the metal, by about 0.1 eV for each Cu atom in our test against measurement. So it makes Cu₂O unstable against CuO and Cu, though the real one is stable.", "Without a U, r²SCAN can turn an insulating oxide or halide with moments into a metal.", "r²SCAN can give a metal moments that are too large, or that the real one lacks, and can choose the wrong order."], "caution": "Some of these results are doubtful; see the notes after them.", "structure": {"cell": {"a": 7.455}, "sites": [["Nd", "2a", 0, 0, 0], ["Cu", "6b", 0, 0.5, 0.5], ["Ru", "8c", 0.25, 0.25, 0.25], ["O", "24g", 0, 0.171, 0.3062]], "relaxed_in": "r²SCAN", "starting_structure": "a measured one from the Crystallography Open Database"}, "values": {"magnetic_order_without_4f_moments": "ferrimagnetic", "kind_of_order_is_decided_in_this_method": true, "net_moment_without_4f_moments_μB_per_formula_unit": 4.0, "magnetisation_without_4f_moments_T": 0.23, "site_moments_without_4f_moments_μB": {"Cu": -0.42, "Ru": 0.83, "O": 0.07}, "spin_polarisation_at_fermi_level_percent_without_4f_moments": -100, "whole_band_gap_of_the_insulating_spin_eV": 0.55, "list_of_orders": [{"order": "the ground state's order (spins opposed in all of the Cu–Ru pairs at 3.23 Å and none of the Ru–Ru pairs at 3.73 Å)", "energy_meV_per_magnetic_atom": 0}, {"order": "spins opposed in 2/3 of the Cu–Ru pairs at 3.23 Å and none of the Ru–Ru pairs at 3.73 Å", "energy_meV_per_magnetic_atom": 4.2}, {"order": "spins opposed in 1/3 of the Cu–Ru pairs at 3.23 Å and none of the Ru–Ru pairs at 3.73 Å", "energy_meV_per_magnetic_atom": 13.9}]}, "ground_state": {"method": "r²SCAN", "program": "our DFT code", "energy_above_hull_meV_per_atom": 14}, "notes_on_the_results": {"notes": ["By their coarse meshes of k-points, the list's energies can be several meV off.", "The polarisation is averaged over about 0.1 eV, and is negative since it favours the minority spin.", "Spins are opposed in all of the Cu–Ru pairs at 3.23 Å and in none of the Cu–Cu pairs at 3.73 Å.", "This is the lowest state found from 15 collinear starts. The list's distances and energies, per Cu or Ru atom, are from rougher runs with fewer k-points, on the structure relaxed from parallel spins. Some spins of a parallel start turned over by themselves, so there is no relaxed parallel state to compare with. The list leaves out further states, from +24 up.", "It is a half-metal, with its gap in the majority spin.", "The ground state leaves out spin–orbit coupling, which is strong on Ru, and can change or remove the moments, and with them the order and any gap."]}}